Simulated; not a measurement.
{"formula": "Sr2TiMoO6", "space_group": "C2/m", "property": "phonon spectrum", "method": {"name": "harmonic phonons by finite displacements in r²SCAN+U", "program": "Our DFT code for the forces and phonopy 4.13 for the interpolation, with our own scripts for the force constants and sums", "known_error": "In our tests of r²SCAN, 11 of 136 crystals with a measured structure had an imaginary mode, and in 7 crystals whose lowest mode was at 20i to 73i cm⁻¹, VASP's lay within 9 cm⁻¹ of it."}, "notes": ["The force constants are from frozen waves at 6 distinct wavevectors, on a superlattice that is at least 11 Å across.", "The LO–TO splitting is from Born charges and ε∞ found by perturbation theory in our DFT code with PBEsol+U, on the crystal as relaxed in PBEsol+U, with a U of 4.38 eV on Mo, so the longitudinal modes and the highest frequency are less sure than the rest.", "The zone's boundary is listed only where a wave doubles the cell.", "The dispersion's lines are in the reciprocal axes of the conventional cell, and run from Γ up to the wave that doubles the primitive cell. A point with * is interpolated, which is least sure for the lowest branches, and can make a real mode imaginary. At ζ = 0 the longitudinal modes have their shift for that direction. A mode with * that lies below the lowest calculated one may be the interpolation's own error.", "A negative frequency is an imaginary one.", "Wavevectors q are in the reciprocal axes of the conventional cell. After ≡ comes the shortest equivalent one.", "The remaining notes are on the crystal's structure and ground state.", "The crystal's structure is within 0.1 Å of space group I4/m.", "The gap in r²SCAN+U may be too narrow, but a U on Mo or W can also open a gap in a crystal that is really a metal.", "r²SCAN+U can choose the wrong magnetic order, or give one to a crystal that really has none.", "With a U, an order of the d orbitals can distort a crystal far more than it really does."], "caution": "Some of these results are doubtful; see the notes after them.", "values": {"has_imaginary_modes": true, "most_imaginary_frequency_cm-1": -45, "most_imaginary_at": "Γ", "highest_frequency_cm-1": 814, "optical_frequencies_at_gamma_cm-1": [-45, 20, 130, 134, 136, 142, 144, 154, 160, 203, 217, 278, 300, 302, 321, 360, 366, 370, 390, 394, 429, 522, 546, 548, 553, 596, 811], "frequencies_at_zone_boundary_cm-1": {"q = (0, 0, 1/2)": [-40, 97, 100, 115, 116, 117, 141, 153, 163, 191, 216, 218, 219, 230, 248, 273, 279, 319, 330, 331, 412, 412, 456, 474, 511, 539, 546, 555, 710, 807], "q = (1, 0, 1/2)": [27, 92, 101, 112, 114, 132, 136, 151, 153, 163, 219, 246, 255, 275, 298, 305, 311, 317, 322, 330, 403, 416, 421, 451, 512, 531, 537, 601, 752, 770], "q = (1/2, 1/2, 0)": [89, 89, 98, 108, 108, 114, 162, 175, 176, 183, 214, 216, 247, 247, 261, 274, 299, 312, 330, 374, 379, 390, 447, 464, 537, 537, 545, 584, 777, 782], "q = (1/2, 1/2, 1/2)": [92, 94, 102, 106, 108, 114, 170, 171, 172, 186, 205, 215, 238, 243, 268, 288, 315, 318, 340, 364, 378, 388, 442, 466, 531, 538, 545, 585, 775, 779], "q = (1, 0, 0) ≡ (0, 1, 0)": [96, 98, 101, 101, 101, 117, 136, 160, 163, 196, 216, 238, 252, 264, 292, 297, 300, 326, 327, 340, 379, 408, 419, 457, 507, 512, 527, 542, 752, 774]}, "dispersion_cm-1": {"(ζ, 0, 0)": {"ζ = 0": [-45, 0, 0, 0, 19, 134, 136, 140, 142, 154, 157, 160, 217, 242, 282, 300, 305, 354, 366, 369, 390, 394, 429, 441, 529, 548, 553, 596, 711, 811], "ζ = 1/2*": [73, 88, 103, 110, 114, 121, 158, 162, 178, 182, 199, 220, 242, 260, 264, 279, 286, 312, 346, 352, 381, 403, 452, 459, 529, 541, 553, 576, 756, 804], "ζ = 1": [96, 98, 101, 101, 101, 117, 136, 160, 163, 196, 216, 238, 252, 264, 292, 297, 300, 326, 327, 340, 379, 408, 419, 457, 507, 512, 527, 542, 752, 774]}, "(0, ζ, 0)": {"ζ = 0": [-45, 0, 0, 0, 19, 130, 134, 136, 142, 144, 160, 164, 203, 277, 278, 302, 321, 357, 360, 370, 390, 394, 429, 451, 522, 546, 548, 596, 721, 811], "ζ = 1/2*": [62, 62, 113, 113, 117, 122, 139, 143, 156, 160, 163, 208, 241, 268, 272, 291, 294, 319, 352, 358, 396, 408, 425, 453, 517, 532, 538, 553, 750, 789], "ζ = 1": [96, 98, 101, 101, 101, 117, 136, 160, 163, 196, 216, 238, 252, 264, 292, 297, 300, 326, 327, 340, 379, 408, 419, 457, 507, 512, 527, 542, 752, 774]}, "(0, 0, ζ)": {"ζ = 0": [-45, 0, 0, 0, 19, 130, 134, 136, 142, 154, 160, 166, 203, 217, 278, 300, 302, 352, 366, 369, 390, 394, 429, 438, 545, 548, 553, 596, 699, 811], "ζ = 1/6*": [-53, 46, 51, 86, 109, 128, 132, 135, 139, 155, 166, 190, 207, 218, 273, 284, 302, 326, 350, 353, 407, 409, 437, 448, 540, 548, 550, 579, 707, 810], "ζ = 1/4*": [-51, 67, 69, 117, 121, 122, 135, 136, 153, 167, 181, 199, 220, 220, 262, 268, 295, 306, 345, 348, 413, 414, 444, 461, 536, 542, 548, 564, 711, 808], "ζ = 1/2": [-40, 97, 100, 115, 116, 117, 141, 153, 163, 191, 216, 218, 219, 230, 248, 273, 279, 319, 330, 331, 412, 412, 456, 474, 511, 539, 546, 555, 710, 807]}}, "density_of_states": {"bin_width_cm-1": 50, "percent_of_modes": [1, 8, 14, 11, 10, 10, 10, 7, 4, 4, 10, 3, 0, 0, 1, 4, 1], "percent_imaginary": 0.2}, "mean_frequency_cm-1": null, "zero_point_energy_meV_per_atom": null, "vibrational_entropy_J_per_K_mol_atoms": null, "isochoric_heat_capacity_J_per_K_mol_atoms": null}, "structure": {"cell": {"a": 7.855, "b": 7.92, "c": 5.582, "beta": 134.39}, "sites": [["Sr", "4g", 0, 0.2508, 0], ["Ti", "2c", 0, 0, 0.5], ["Mo", "2d", 0, 0.5, 0.5], ["O", "4h", 0, 0.2482, 0.5], ["O", "4i", 0.2149, 0, 0.4334], ["O", "4i", 0.2739, 0, 0.9834]], "relaxed_in": "r²SCAN+U (U = 1.4 eV on Ti and 2.7 eV on Mo)", "starting_structure": "a calculated one from the Materials Project"}, "ground_state": {"method": "r²SCAN+U", "program": "our DFT code", "energy_above_hull_meV_per_atom": 8, "magnetic_order": "antiferromagnetic"}, "notes_on_the_results": {"notes": ["There are imaginary modes at 2 of the 6 wavevectors that were calculated. The lowest calculated mode is 45i cm⁻¹ at Γ. It has 97% of its kinetic energy on O. O moves furthest. So the crystal would distort at 0 K, unless zero-point motion prevents it. Heat can make such a structure stable, which harmonic phonons can't show.", "The optical frequencies at Γ are without the shift of the longitudinal modes, which takes none above the highest.", "The sums over the modes don't count as values, since they need every mode to be real. With every imaginary mode, which is 0.2% of all, taken as a real one of the same size, the sums over the zone give a mean frequency of 314 cm⁻¹, a zero-point energy of 58.5 meV per atom, and at 298 K an entropy of 22.4 and a heat capacity of 20.1 J/(K·mol of atoms). The lowest gap in the spectrum runs from 479 to 498 cm⁻¹.", "The forces are those of its calculated antiferromagnetic order at 0 K.", "Its d or f orbitals are ordered, and how its modes split depends on which of their states the search found.", "The remaining notes are on the crystal's structure and ground state.", "The crystal's relaxation began in space group I4/m with 10 atoms in the primitive cell, and didn't keep that symmetry."]}, "run_times": {"this_property": ["Our DFT code, r²SCAN+U single point, 90 runs (spin-polarised): from 32 s (20 atoms, 240 k-points) to 7.4 min (40 atoms, 120 k-points) on 16 vCPUs, summing to 4.4 h.", "Our DFT code, PBEsol+U single point, 10 runs (20 atoms, spin-polarised): from 8 s (30 k-points, light settings) to 23 s (32 k-points) on 4 vCPUs (AMD EPYC), summing to 2.0 min.", "Our DFT code, PBEsol+U single point, 2 runs (20 atoms, spin-polarised): 13 s (150 k-points) and 17 s (240 k-points) on 16 vCPUs (AMD EPYC).", "Our DFT code, PBEsol+U search for the lowest filling of the orbitals, 2 runs (20 atoms, 16 k-points, spin-polarised, light settings): 6 to 40 s each on 4 vCPUs (AMD EPYC).", "Our DFT code, PBEsol+U relaxation (20 atoms, 72 k-points, spin-polarised, 8 steps): 18 s on 16 vCPUs (AMD EPYC).", "Our DFT code, PBEsol+U single point with band energies, 3 runs (20 atoms, 150 k-points, spin-polarised): from 10 s (bands at 15 k-points) to 34 s (bands at 161 k-points) on 16 vCPUs, summing to 61 s.", "Our DFT code, PBEsol+U DFPT permittivity and Born charges with their ground state (20 atoms, 150 k-points, further k-points of its own for the field's response, spin-polarised): 5.5 min on 16 vCPUs (Intel Xeon).", "phonopy, phonon spectrum and thermal properties from given force constants (10 atoms): 2 s on 4 vCPUs (AMD EPYC).", "phonopy, phonon density of states from given force constants (10 atoms): 2 s on 4 vCPUs (AMD EPYC).", "phonopy, phonon dispersion from given force constants (10 atoms): 1 s on 4 vCPUs (Intel Xeon).", "Together these used 73 vCPU-hours."]}}